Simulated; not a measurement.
{"formula": "Ag3TaF8", "space_group": "C222", "property": "electric field gradients and quadrupole couplings", "method": {"name": "r²SCAN+rVV10", "program": "dft", "known_error": "In our tests on 74 crystals, 83 quadrupole couplings of various elements lay typically 10% from the measured ones, and within 25% four times in five, though small ones can be far off."}, "notes": ["The gradients are for atoms at rest. Vzz is the tensor's principal value of largest size. A coupling is the size of eQVzz/h, for the isotope's tabulated quadrupole moment Q (Stone, IAEA, INDC(NDS)-0833, 2021). A site's number counts its element's sites in the structure's order.", "Spin–orbit coupling is left out, which can move the gradients at and beside Ta. In our tests it moved some heavy elements' by next to nothing, and Bi's in Bi₂Se₃ by over half.", "The remaining notes are on the crystal's structure and ground state.", "r²SCAN+rVV10 puts Cu's and Ag's filled d levels too high, so such a compound's gap is typically 1 to 2 eV too narrow, and can close."], "caution": "Some of these results are doubtful; see the notes after them.", "values": {"sites": {"Ag1": {"Vzz_1e21_V_per_m2": -14.5, "asymmetry": 0.36}, "Ag2": {"Vzz_1e21_V_per_m2": -5.11, "asymmetry": 0.99}, "Ta": {"Vzz_1e21_V_per_m2": 13.6, "asymmetry": 0.73, "Vzz_axis": "along a", "isotope": "181Ta", "quadrupole_coupling_size_MHz": 1041, "highest_NQR_line_MHz": 211}, "F1": {"Vzz_1e21_V_per_m2": -9.4, "asymmetry": 0.14}, "F2": {"Vzz_1e21_V_per_m2": 2.42, "asymmetry": 0.72}, "F3": {"Vzz_1e21_V_per_m2": 4.52, "asymmetry": 0.55}}}, "structure": {"cell": {"a": 5.731, "b": 7.6, "c": 9.123}, "sites": [["Ag", "2a", 0, 0, 0], ["Ag", "4k", 0.25, 0.25, 0.8046], ["Ta", "2d", 0, 0, 0.5], ["F", "4g", 0, 0.2771, 0], ["F", "4h", 0, 0.2487, 0.5], ["F", "8l", 0.2298, -0.0018, 0.6526]], "relaxed_in": "r²SCAN+rVV10", "starting_structure": "a calculated one from the Alexandria database"}, "ground_state": {"method": "r²SCAN+rVV10", "program": "dft", "energy_above_hull_meV_per_atom": 161, "magnetic_order": "none"}, "notes_on_the_results": {"notes": ["By Löwdin's projections, Ta's d orbitals hold 2.54 electrons, and dxy + dx²−y² − (dxz + dyz)/2 − dz² is +0.05, with z along the axis of Vzz. These counts move charge from anions to cations, so they compare only between sites with like neighbours, and to about 0.03 electron. A positive imbalance makes Vzz more positive, but uneven p orbitals, which aren't counted, often outweigh it.", "Where the asymmetry is near 1, Vzz's sign and axis say little.", "The remaining notes are on the crystal's structure and ground state.", "The crystal's relaxation moved far from the starting structure.", "The crystal's strongest bonds, judged by their lengths, formed layers before its relaxation, and now form a three-dimensional network.", "The crystal lies 161 meV per atom above another structure of this formula, one built by analogy with a form of Na₃TaF₈, in space group C2/c."]}, "run_times": {"this_property": ["r²SCAN+rVV10 single point with electric field gradients (12 atoms, 196 k-points): 19 s on 4 vCPUs (AMD EPYC).", "r²SCAN+rVV10 single point (12 atoms, 196 k-points): 37 s on 4 vCPUs (AMD EPYC).", "Together these used 3.7 vCPU-minutes."]}}